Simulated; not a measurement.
{"formula": "Ba2YScS5", "space_group": "Cmc2_1", "property": "relaxed structure and formation energy", "method": {"name": "r²SCAN+rVV10", "program": "dft", "known_error": "On compounds with a large volume per atom in our tests, it missed measured formation enthalpies by 0.06 eV per atom and volumes by 1.7% on average. Its competing phases and elements may have used any of our builds. Put on one zero, their energies agreed within 0.13 meV per atom in nine of ten, but about one magnetic run in fifty ended in another state."}, "notes": ["A learned potential took the relaxation's first steps, and DFT finished it. No distortion of lower symmetry was looked for, except any that an order of spins or orbitals brings, so the crystal may be unstable against one.", "The hull is built from a list of measured and predicted phases of these elements, in the same method. Most of those were relaxed by a learned potential and then loosely by DFT, which in a few left the potential's cell as it was.", "In our tests the cohesive energies of 22 transition metals missed by 0.4 eV per atom on average, and a compound carries its elements' errors in proportion.", "A label such as Ba1 counts that element's sites, in the structure's order.", "Our list of phases has no other structure of this formula, so none was compared.", "The gap in r²SCAN+rVV10 is typically 20 to 30% too narrow, by our tests."], "values": {"formation_energy_eV_per_atom": -2.402, "energy_above_hull_meV_per_atom": 56, "cohesive_energy_eV_per_atom": 5.56, "band_gap_eV": 2.16, "gap_is_direct": false, "least_direct_gap_eV": 2.38, "density_g_per_cm3": 4.04, "volume_Å3_per_atom": 26.0, "magnetic_order": "none", "dimensions_of_bonding": 3, "is_polar": true, "nearest_neighbours_Å": {"Sc–S": 2.41, "Y–S": 2.74, "Ba–S": 3.04}, "neighbours": {"Ba1 and Ba2": "8 S at 3.04 to 3.70 Å", "Y": "6 S at 2.74 to 2.79 Å [YS₆ octahedron, angles 81 to 99°]", "Sc": "5 S at 2.41 to 2.72 Å [ScS₅ trigonal bipyramid]", "S1": "2 Sc at 2.47 Å (116° apart), 1 Y at 2.76 Å and 2 Ba at 3.26 and 3.70 Å", "S2": "2 Y at 2.75 Å (99° apart) and 3 Ba (1 at 3.04 and 2 at 3.17 Å)", "S3": "1 Sc at 2.72 Å, 2 Y at 2.79 Å and 3 Ba (1 at 3.25 and 2 at 3.51 Å)", "S4": "1 Sc at 2.68 Å, 1 Y at 2.74 Å and 4 Ba (2 at 3.28 and 2 at 3.31 Å)", "S5": "1 Sc at 2.41 Å and 4 Ba (2 at 3.10 and 2 at 3.11 Å)"}, "shortest_distances_of_other_pairs_Å": {"Y–Sc": 3.88, "Ba–Y": 3.97}, "lowest_mixture_of_other_formulas": [{"formula": "Ba3YScS6", "space_group": "R-3c", "share_of_atoms": 0.611, "formation_energy_eV_per_atom": -2.478, "structure_is_by_analogy": true}, {"formula": "BaSc2S4", "space_group": "Pnma", "share_of_atoms": 0.194, "formation_energy_eV_per_atom": -2.345, "structure_is_by_analogy": true}, {"formula": "BaY2S4", "space_group": "Pnma", "share_of_atoms": 0.194, "formation_energy_eV_per_atom": -2.511, "structure_is_from": "the Materials Project"}], "energy_above_that_mixture_meV_per_atom": 56}, "structure": {"cell": {"a": 4.187, "b": 17.012, "c": 13.14}, "sites": [["Ba", "4a", 0, 0.1066, 0], ["Ba", "4a", 0, 0.1425, 0.3844], ["Y", "4a", 0, 0.2121, 0.673], ["Sc", "4a", 0, 0.4736, 0.2348], ["S", "4a", 0, 0.0517, 0.64], ["S", "4a", 0, 0.2832, 0.0375], ["S", "4a", 0, 0.3234, 0.3059], ["S", "4a", 0, 0.3726, 0.6905], ["S", "4a", 0, 0.4899, 0.9119]], "relaxed_in": "r²SCAN+rVV10", "before_relaxation": {"source": "a calculated one from the Alexandria database", "space_group": "Cmc2_1", "cell": {"a": 4.225, "b": 17.083, "c": 13.401}, "sites": [["Ba", "4a", 0, 0.1055, 0], ["Ba", "4a", 0, 0.1433, 0.3803], ["Y", "4a", 0, 0.2123, 0.6686], ["Sc", "4a", 0, 0.4723, 0.2333], ["S", "4a", 0, 0.0513, 0.64], ["S", "4a", 0, 0.2832, 0.0344], ["S", "4a", 0, 0.3229, 0.2993], ["S", "4a", 0, 0.3727, 0.6881], ["S", "4a", 0, 0.4905, 0.9075]]}}, "notes_on_the_results": {"notes": ["Through its 8 S, Ba1 shares faces with 3 Ba, edges with 3 Ba, 3 Y and 4 Sc, and corners with 4 Ba and 3 Y. Through its 8 S, Ba2 shares faces with 3 Ba and 1 Y, edges with 3 Ba, 2 Y and 2 Sc, and corners with 4 Ba, 2 Y and 3 Sc. Through its 6 S, Y shares a face with 1 Ba, edges with 5 Ba, 2 Y and 2 Sc, and corners with 5 Ba and 1 Sc. Through its 5 S, Sc shares edges with 6 Ba and 2 Y, and corners with 3 Ba, 1 Y and 2 Sc (Sc–S–Sc 116°).", "The formation energy is relative to bcc Ba, hcp Y (ferromagnetic in r²SCAN+rVV10, unlike the real metal; the moments lower that metal by about 40 meV per Y atom), hcp Sc (ferromagnetic in r²SCAN+rVV10, unlike the real metal; the moments lower that metal by about 40 meV per Sc atom) and orthorhombic S₈.", "No moments survive from a start with parallel spins.", "The band gap is indirect, from Γ to the zone-boundary point k = (0, 1, 0). The least direct gap lies at Γ. Here k is in the reciprocal axes of the conventional cell."]}, "run_times": {"relaxation_and_ground_state": ["The learned potential PET-MAD, first guess at the structure, which DFT may not use (18 atoms): 12 s on 4 vCPUs (AMD EPYC).", "r²SCAN+rVV10 single point (18 atoms, 24 k-points, spin-polarised): 46 s on 4 vCPUs (AMD EPYC).", "r²SCAN+rVV10 single point (18 atoms, 96 k-points): 16 s on 16 vCPUs (AMD EPYC).", "r²SCAN+rVV10 relaxation (18 atoms, 24 k-points, 6 steps): 19 s on 16 vCPUs (AMD EPYC).", "r²SCAN+rVV10 single point with band energies (18 atoms, 24 k-points, bands at 48 k-points): 24 s on 16 vCPUs (AMD EPYC).", "r²SCAN+rVV10 single point with band energies (18 atoms, 24 k-points, bands at 8 k-points): 34 s on 4 vCPUs (AMD EPYC).", "Together these used 22 vCPU-minutes."]}}